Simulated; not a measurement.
{"formula": "C4H16Mn2N2O14P2", "space_group": "P2_1/c", "property": "altermagnetism and spin splitting", "method": {"name": "r²SCAN+U+rVV10 (U = 1.7 eV on Mn)", "program": "dft", "known_error": "Its classing of a given order agreed with a second analysis for all 137 antiferromagnets in our tests, so it is as sure as the calculated order and structure."}, "notes": ["The remaining notes are on the crystal's structure and ground state.", "In our tests on oxides of divalent Mn or Ni, the gap in r²SCAN with a U was mostly too narrow, by up to 1.8 eV.", "r²SCAN+U+rVV10 can choose the wrong magnetic order, or give one to a crystal that really has none."], "values": {"is_altermagnet": false, "largest_spin_moment_within_a_sphere_μB": 4.22, "best_other_order_less_best_altermagnet_meV_per_magnetic_atom": -2.0}, "structure": {"cell": {"a": 5.314, "b": 8.83, "c": 15.43, "beta": 102.1}, "sites": [["N", "4e", 0.0532, 0.073, 0.1166], ["H", "4e", -0.0007, 0.1839, 0.1022], ["H", "4e", 0.0898, 0.516, 0.3585], ["H", "4e", 0.1638, 0.6217, 0.5573], ["H", "4e", 0.208, 0.079, 0.1705], ["H", "4e", 0.281, 0.0525, 0.0221], ["H", "4e", 0.3392, 0.656, 0.8777], ["H", "4e", 0.4307, 0.1816, 0.4493], ["H", "4e", 0.3661, 0.7325, 0.7922], ["Mn", "4e", 0.2987, 0.5027, 0.1823], ["C", "4e", 0.0948, 0.5566, 0.9865], ["C", "4e", 0.1151, 0.5043, 0.5386], ["P", "4e", 0.1893, 0.2345, 0.3212], ["O", "4e", 0.0398, 0.608, 0.9087], ["O", "4e", 0.098, 0.7032, 0.2068], ["O", "4e", 0.2549, 0.1019, 0.8009], ["O", "4e", 0.2899, 0.5894, 0.0439], ["O", "4e", 0.254, 0.2191, 0.4272], ["O", "4e", 0.3502, 0.1199, 0.2827], ["O", "4e", 0.4712, 0.6965, 0.8484]], "relaxed_in": "r²SCAN+U+rVV10 (U = 1.7 eV on Mn)", "starting_structure": "a measured one from the Crystallography Open Database"}, "ground_state": {"method": "r²SCAN+U+rVV10", "program": "dft", "energy_above_hull_meV_per_atom": 56, "magnetic_order": "antiferromagnetic"}, "notes_on_the_results": {"notes": ["In the calculated order, spins are parallel out to 5.15 Å, and opposed in all of the Mn–Mn pairs at 5.31 Å and in all at 5.85 Å. The real crystal's pattern can be another.", "It isn't an altermagnet, since a translation takes one spin's atoms to the other's, which makes the two spins' bands the same at every k-point. Of the orders that were searched, the best altermagnet lies 2 meV per Mn higher. That compares the best order of each sort on the structure and k-points of the search's rougher runs, and so leaves out what each gains by relaxing."]}}